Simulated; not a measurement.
{"formula": "C12H8IN3", "space_group": "P-1", "property": "effective masses", "method": {"name": "r²SCAN+rVV10 without spin–orbit coupling or phonons, as the bare bands' conductivity masses, averaged over each edge's carriers at 300 K", "program": "The DFT code and BoltzTraP2 26.3.1"}, "notes": ["A carrier's mass is the harmonic mean over directions.", "The distance to the next band is the least at one k-point, among the states within 0.1 eV of the edge.", "A density-of-states mass gives the effective density of states at 300 K, and can lie under the conductivity mass where a band isn't parabolic.", "Values are capped at 50 mₑ. A heavier mass is only rough, and the interpolation's noise can make it far too light.", "Coordinates of k are in the reciprocal axes of the conventional cell.", "The remaining notes are on the crystal's structure and ground state.", "r²SCAN makes azides too stable beside N₂. So an azide can seem stable though the real one would release energy by giving off N₂.", "In a crystal of molecules, the gap in r²SCAN+rVV10 was typically 35 to 45% narrower than by G₀W₀ in our tests."], "values": {"electron_mass_mₑ": 7.3, "electron_masses_by_direction_mₑ": {"at 21° from a": 5.4, "at 6° from [111]": 7.2, "at 19° from b": 12}, "electron_density_of_states_mass_mₑ": 5.8, "effective_density_of_conduction_states_at_300_K_per_cm3": 3.5e+20, "conduction_bottom_at": "zone-boundary point k = (0.5, −0.5, 0.5)", "distance_to_the_next_conduction_band_eV": 0.06, "hole_mass_mₑ": 8.5, "hole_masses_by_direction_mₑ": {"at 8° from [011]": 4.2, "at 16° from [01−1]": 8.7, "normal to the bc plane": "over 50"}, "hole_density_of_states_mass_mₑ": 8.7, "effective_density_of_valence_states_at_300_K_per_cm3": 6.4e+20, "valence_top_at": "zone-boundary point k = (0, 0, 0.5)", "distance_to_the_next_valence_band_eV": 0.06}, "structure": {"cell": {"a": 7.362, "b": 8.702, "c": 9.807, "alpha": 113.2, "beta": 91.96, "gamma": 111.58}, "sites": [["C", "2i", 0.1634, 0.3512, 0.2681], ["C", "2i", 0.1775, 0.2686, 0.1182], ["C", "2i", 0.1868, 0.5333, 0.335], ["C", "2i", 0.2115, 0.1156, 0.7846], ["C", "2i", 0.2155, 0.3673, 0.0313], ["C", "2i", 0.227, 0.6356, 0.2519], ["C", "2i", 0.2308, 0.2945, 0.8728], ["C", "2i", 0.2301, 0.0614, 0.6347], ["C", "2i", 0.2408, 0.5505, 0.1028], ["C", "2i", 0.2703, 0.4131, 0.8036], ["C", "2i", 0.2674, 0.1829, 0.569], ["C", "2i", 0.2887, 0.362, 0.654], ["H", "2i", 0.1325, 0.2718, 0.3331], ["H", "2i", 0.1602, 0.1272, 0.0693], ["H", "2i", 0.1776, 0.5972, 0.4529], ["H", "2i", 0.1829, 0.0189, 0.8334], ["H", "2i", 0.2155, 0.9224, 0.5687], ["H", "2i", 0.2463, 0.7774, 0.3011], ["H", "2i", 0.2794, 0.1372, 0.451], ["H", "2i", 0.3208, 0.4598, 0.6062], ["N", "2i", 0.3097, 0.9827, 0.1926], ["N", "2i", 0.3697, 0.774, 0.7212], ["N", "2i", 0.4706, 0.1037, 0.2353], ["I", "2i", 0.2962, 0.6767, 0.9539]], "relaxed_in": "r²SCAN+rVV10", "starting_structure": "a measured one from the Crystallography Open Database"}, "ground_state": {"method": "r²SCAN+rVV10", "program": "dft", "energy_above_hull_meV_per_atom": 405, "magnetic_order": "none"}, "notes_on_the_results": {"notes": ["Holes, whose edge lies at the zone-boundary point k = (0, 0, 0.5): 4.23 mₑ at 8° from [011], 8.65 at 16° from [01−1] and 1300 normal to the bc plane, with a harmonic mean of 8.50. Their density-of-states mass, with all bands and valleys, is 8.65 mₑ. At the edge's own wavevector, the next band lies 0.16 eV lower. Among the states within 0.1 eV of the edge, that vertical distance falls to about 0.06 eV."], "on_the_method": {"known_error": "We have no test on crystals of molecules or on bands as narrow as its electrons' and holes', whose masses depend strongly on the functional, and whose real carriers often hop as small polarons."}}, "run_times": {"this_property": ["r²SCAN+rVV10 single point with band energies, 5 runs (48 atoms, 3×3×3 k-mesh): from 12 s (bands at 21 k-points) to 61 s (bands at 320 k-points) on 16 vCPUs, summing to 3.4 min.", "BoltzTraP2, band interpolation and Boltzmann transport (48 atoms, 9 bands, 345 irreducible k-points): 5 s on 4 vCPUs (Intel Xeon).", "Together these used 54 vCPU-minutes."]}}